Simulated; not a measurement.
{"reaction": "[Ti(OH)₄(H₂O)₂] + C₄H₄O₄ ⇌ [TiO(C₄H₂O₄)(H₂O)₃] + 2 H₂O", "what": "Exchange of hydroxide, oxide or water for C₄H₄O₄, to give Ti(IV) with 1 × maleate, at a net charge of 0", "ligand": {"name": "maleate", "as_a_neutral_molecule": "C₄H₄O₄", "SMILES_without_its_movable_protons,_and_with_its_donors_numbered": "[O-:1]C(=[O:2])/C=C\\C([O-:3])=[O:4]"}, "about": "An equilibrium in water at 25 °C and infinite dilution, of the sort that decides what wet etches, cleans and polishes dissolve and keep in solution. A complex here has one central atom, and is given in its lowest form found, with whatever number of bound waters that has. Ions and ligands are crossed to fill series, so many of these species would really precipitate, polymerise or react further, or form too slowly to be seen, and none of that is considered.", "series": ["Exchange of hydroxide, oxide or water for C₄H₄O₄, to give M(IV) with 1 × maleate, at a net charge of 0", "Exchange of hydroxide, oxide or water for L, with a charge of 0, to give Ti(IV) with 1 × L, at a net charge of 0", "Exchange of hydroxide, oxide or water for C₄H₄O₄, to give Ti(IV) with n × maleate, at a net charge of 0", "Exchange of hydroxide, oxide or water for C₄H₄O₄, to give Ti(IV) with 1 × maleate, at a net charge of q"], "method": {"solvent": "There are two models of the water, both inside a continuum. The fuller one gives each solute 12 explicit outer waters, beyond any that are bound to its centre. The other has no outer waters. The continuum has no hydrogen bonds, and hydrates small or highly charged ions too weakly, so without outer waters a reaction that neutralises charge is often too favourable by many powers of ten.", "structures": "The learned potential OrbMol-v2, with a cheap continuum and corrections from DFT, searched the number of bound waters, the donors, the protons' places, the shape and the conformation. The lowest forms were then relaxed in B3LYP-D4 by PySCF, in C-PCM water with SMD's radii, with def2-SVP on H to F, def2-TZVP on heavier atoms (less the main groups' f functions), and diffuse functions on N, chalcogens and halogens. They were ranked by their free energy in ωB97M-V, the main method, less 8 kJ/mol for each bound water, which is our estimate of its gain from outer waters. The lowest was given outer waters, as were any close second and any likely form with one or two more bound waters, which may last only among outer ones. The lowest of those was then taken, by that method and the potential's vibrations, or by DFT's own where those were in doubt. It's used in every method. The model with no outer waters uses the form from which that cluster was begun, which needn't be its own lowest. Except under its clusters, a species is described below as it is with no outer waters.", "outer_waters": "The learned potential searched about 250 arrangements of the outer waters on that form, and B3LYP-D4 relaxed the whole of the likeliest cluster in which the solute keeps its protons and ligands. Its vibrations are from one-sided differences of DFT's forces, less the potential's estimate of their anharmonic error. A solute X has the chemical potential of X(H₂O)₁₂, less that of (H₂O)₁₂ at a twelfth of the liquid's concentration. One minimum so stands for the liquid's many arrangements. Bound waters may come off as it relaxes, which leaves more than 12 outer ones, and those further ones are subtracted at water's own chemical potential. The solute's conformation isn't searched again among the waters, so it may keep an inner hydrogen bond that they would really open. A free ligand, or an ion with only water's ligands, usually has the mean of two or three independent searches. Any CCSD(T) value with outer waters is ωB97M-V's, plus what CCSD(T) changes in the reaction without them, in which each proton is for this counted as H₃O⁺ less H₂O. There is none if a species has another form among the waters.", "free_energies": "All methods share the terms for nuclear motion: a rigid rotor with B3LYP-D4's unscaled harmonic vibrations, from differences of its forces, with Grimme's free-rotor entropy for modes under about 100 cm⁻¹. Small imaginary wavenumbers, which waters' nearly free turns often give, count as real. The terms include the spin's multiplicity and the symmetry number, which for a complex and its clusters is that of its donors on the nearest ideal polyhedron, halved if it's chiral and its ligand isn't. A linear complex has the whole molecule's, if that is larger. Other forms, conformers and orbital degeneracy aren't counted. Solutes are at 1 mol/L, and water is the pure liquid.", "stand_ins": "So it searched again, with a closed-shell element standing in for the centre, for the outer waters of [Ti(OH)₄(H₂O)₂], and for the outer waters of [TiO(C₄H₂O₄)(H₂O)₃]. DFT relaxed both results with the real element, and the second was taken if it was clearly lower or a new form.", "open_forms": "Where one of the free ligand's lowest forms was closed by a hydrogen bond from an acidic OH, its open conformers were searched too, and the lowest was also given outer waters, unless it lay far higher.", "energies": "Final energies are single points by PySCF, in the def2-TZVPD basis with density fitting, in SMD's continuum of water at 25 °C, with SMD18's radii for Br and I and at least 2 Å for each metal. Elements past Kr have def2's scalar-relativistic core potentials, and there is no other relativity, no spin–orbit coupling and no counterpoise correction. The second continuum is C-PCM, with 1.2 times the van der Waals radii (1.32 Å for H, and at least 2.4 Å for metals) and no surface tensions. The values in a vacuum are on the same structures. There most ions with two or more negative charges don't bind their last electrons, which only the basis holds in. CCSD(T) is a composite estimate of its basis limit in a vacuum, with ωB97M-V's solvation energy added: Hartree–Fock in quadruple zeta, MP2's correlation extrapolated from triple and quadruple zeta (both by PySCF), and Psi4's DLPNO-CCSD(T) less its local MP2 in triple zeta, with its normal cut-offs, but for a tight one on pairs and looser ones on triples. The bases are jun-cc-pV(n+d)Z for H, B to F and Al to Cl, cc-pwCVnZ for the d block, and aug-cc-pwCVnZ less its highest diffuse shell for the heavier p block, with core potentials from Cu on. The d block's outer cores and the heavier p block's d shells are correlated, and other cores are frozen. On 14 small reactions of ours, the local approximation was 0.014 eV (0.6% of their mean size) from canonical CCSD(T) on average, and at most 0.04 eV (3%), and bound every complex a little too weakly. The local approximation can err more for a metal's oxo ions than for other species. On seven such reactions it was within 0.04 eV of canonical CCSD(T) for four, and off by 1.0, 2.2 and 2.3 powers of ten for the rest, the last being for HMnO₄'s pKa with no outer waters, which it puts at −2.0 against the canonical −4.3 (about 50% off).", "water": "With outer waters, a water molecule's chemical potential is the step from (H₂O)₁₂ to (H₂O)₁₃, by the means of about 16 searches of each. Without them, it's that of one molecule in the continuum, at 55.34 mol/L.", "properties": "Charges, spins and Wiberg's bond orders are of ωB97M-V's orbitals in SMD, in intrinsic atomic orbitals that are built on the free atoms' Hartree–Fock orbitals. The frontier levels are that calculation's too, where the lowest empty one is often a diffuse state, and the dipole is about the centre of mass.", "tests": "Of 464 species that were searched again with twice the starts, 13 came out over 14 kJ/mol lower with outer waters, which is 2.5 powers of ten in a constant, and 13 as much higher. The largest fall was 25 kJ/mol. Of 925 searches of outer waters on ions that had several, 1 ended over 25 kJ/mol above their middle one, or the lower of two. Such a stray is left out, but wouldn't be noticed in a complex with a ligand, which nearly always has only one. In 189 reactions with no outer waters, ωB97M-V/def2-QZVPPD was 2.9 kJ/mol from the main method on average (4.2% of their free energies' mean size). In 189 reactions with no outer waters, ωB97M-V by Psi4 was 0.9 kJ/mol from the main method on average (1.3% of their free energies' mean size).", "runs": "The runs below include those on rival forms, whose warnings needn't apply to the forms that are used."}, "results": [{"model": "with 12 outer waters", "equation": "[Ti(OH)₄(H₂O)₂] + C₄H₄O₄ ⇌ [TiO(C₄H₂O₄)(H₂O)₃] + 2 H₂O", "known_error": "We found too few measured constants of this sort to check it. As a rough guide, this is the check of our binding constants. Against 553 binding constants that were measured, or follow from measured constants, ωB97M-V's values with 12 outer waters were 2.5 powers of ten off on average (50% of their mean size), with a mean error of +1.8.", "scatter": "Independent searches of one solute's outer waters scatter by about 6 kJ/mol, which here is a standard deviation of about 1.4 in the value.", "log₁₀ K of exchange": {"ωB97M-V": 6.5, "PBE0-D3(BJ)": 6.8, "r²SCAN-D4": 3.9}}, {"model": "with no outer waters", "equation": "[Ti(OH)₄(H₂O)₂] + C₄H₄O₄ ⇌ [TiO(C₄H₂O₄)(H₂O)₃] + 2 H₂O", "known_error": "We found too few measured constants of this sort to check it. As a rough guide, this is the check of our binding constants. Against 553 binding constants that were measured, or follow from measured constants, ωB97M-V's values with no outer waters were 9.3 powers of ten off on average (185% of their mean size), with a mean error of +9.3.", "log₁₀ K of exchange": {"ωB97M-V": 7.1, "PBE0-D3(BJ)": 7.4, "r²SCAN-D4": 5.5, "LC-ωPBE-D3(BJ)": 9.2}, "in_another_continuum": {"ωB97M-V in C-PCM": 5.0}}], "free_energy's_parts_kJ_per_mol": {"ωB97M-V energy in a vacuum": 52.2, "ωB97M-V SMD solvation": -90.1, "B3LYP-D4 nuclear motion, with spin and symmetry": -2.5, "total with no outer waters": -40.4, "ωB97M-V change to the model with outer waters": 3.6, "total with 12 outer waters": -36.9}, "species": [{"species": "[Ti(OH)₄(H₂O)₂]", "spin": "singlet", "coordination_number": 6, "shape": "distorted octahedral", "opposite_each_other": ["H₂O and OH", "H₂O and OH", "OH and OH"], "bonds_to_the_centre": [{"donor": "OH", "B3LYP-D4_lengths_Å": [1.843, 1.851, 1.873, 1.9], "ωB97M-V_bond_orders": [0.96, 0.92, 0.86, 0.77]}, {"donor": "H₂O", "B3LYP-D4_lengths_Å": [2.32, 2.424], "ωB97M-V_bond_orders": [0.22, 0.17]}], "ωB97M-V_charges_e": {"Ti": 1.49, "OH, on average": -0.43, "H₂O, on average": 0.12}, "most_positive_proton": {"on": "O", "ωB97M-V_charge_e": 0.427, "B3LYP-D4_bond_length_Å": 0.97}, "ωB97M-V_levels_eV": {"highest filled": -10.737, "lowest empty": 0.595}, "ωB97M-V_dipole_D": 10.85, "ωB97M-V_SMD_solvation_energy_kJ_per_mol": -156.3, "CCSD_T1_diagnostic": 0.0224, "B3LYP-D4_zero_point_energy_kJ_per_mol": 260.5, "symmetry_number": 2, "searched": {"relaxations by the learned potential": 264, "constitutions ranked by DFT": 17, "forms that DFT began to relax": 7}, "other_forms": [{"form": "[Ti(OH)₄]", "spin": "singlet", "shape": "tetrahedral", "donors": {"OH": 4}, "free_energy_above_it_with_no_outer_waters_kJ_per_mol": {"ωB97M-V": -23.2, "PBE0-D3(BJ)": -31.7, "r²SCAN-D4": -17.3, "LC-ωPBE-D3(BJ)": -33.4}}, {"form": "[Ti(OH)₄(H₂O)]", "spin": "singlet", "shape": "trigonal bipyramidal", "donors": {"OH": 4, "H₂O": 1}, "free_energy_above_it_with_no_outer_waters_kJ_per_mol": {"ωB97M-V": -15.1, "PBE0-D3(BJ)": -18.9, "r²SCAN-D4": -11.7, "LC-ωPBE-D3(BJ)": -19.8}}], "forms_compared_with_outer_waters": {"about": "Each is from its own search, and as DFT left it. Their free energies are by ωB97M-V and the learned potential's vibrations, and are unsure by about 10 kJ/mol. ", "forms": [{"form": "[Ti(OH)₄(H₂O)₂]", "spin": "singlet", "shape": "octahedral", "donors": {"OH": 4, "H₂O": 2}, "free_energy_kJ_per_mol": 0}, {"form": "[Ti(OH)₄(H₂O)]", "spin": "singlet", "shape": "trigonal bipyramidal", "donors": {"OH": 4, "H₂O": 1}, "free_energy_kJ_per_mol": 0}, {"form": "[Ti(OH)₄]", "spin": "singlet", "shape": "tetrahedral", "donors": {"OH": 4}, "free_energy_kJ_per_mol": 4}]}, "its_clusters_with_outer_waters": [{"hydrogen_bonds_given_to_the_outer_waters": 8, "hydrogen_bonds_taken_from_them": 6, "ωB97M-V_charge_on_them_e": 0.03, "B3LYP-D4_bonds_to_the_centre_Å": {"OH": [1.845, 1.846, 1.859, 1.969], "H₂O": [2.232, 2.536]}, "ωB97M-V_chemical_potential_less_that_with_no_outer_waters_kJ_per_mol": 7.1}, {"hydrogen_bonds_given_to_the_outer_waters": 6, "hydrogen_bonds_taken_from_them": 6, "ωB97M-V_charge_on_them_e": 0.01, "B3LYP-D4_bonds_to_the_centre_Å": {"OH": [1.823, 1.834, 1.872, 1.958], "H₂O": [2.372, 2.415]}, "ωB97M-V_chemical_potential_less_that_with_no_outer_waters_kJ_per_mol": -1.8}]}, {"species": "C₄H₄O₄", "spin": "singlet", "the_ligands'_movable_protons_are_on": {"carboxyl O": 2}, "most_positive_proton": {"on": "O", "ωB97M-V_charge_e": 0.434, "B3LYP-D4_bond_length_Å": 0.978}, "ωB97M-V_most_negative_donor's_charge_e": -0.59, "ωB97M-V_levels_eV": {"highest filled": -10.533, "lowest empty": 0.325}, "ωB97M-V_dipole_D": 3.87, "ωB97M-V_SMD_solvation_energy_kJ_per_mol": -55.9, "CCSD_T1_diagnostic": 0.0163, "B3LYP-D4_zero_point_energy_kJ_per_mol": 214.4, "symmetry_number": 1, "searched": {"relaxations by the learned potential": 352, "constitutions ranked by DFT": 2, "forms that DFT began to relax": 7}, "other_forms": [{"form": "C₄H₄O₄", "spin": "singlet", "the_ligands'_movable_protons_are_on": {"carboxyl O": 2}, "conformation": "closed by a hydrogen bond from an acidic OH to another of its oxygens", "free_energy_above_it_with_no_outer_waters_kJ_per_mol": {"ωB97M-V": 3.7, "PBE0-D3(BJ)": -4.3, "r²SCAN-D4": -4.1, "LC-ωPBE-D3(BJ)": 2.5}}], "forms_compared_with_outer_waters": {"about": "Each is from its own search, and as DFT left it. Their free energies are by ωB97M-V and the learned potential's vibrations, and are unsure by about 10 kJ/mol. ", "forms": [{"form": "C₄H₄O₄", "spin": "singlet", "the_ligands'_movable_protons_are_on": {"carboxyl O": 2}, "free_energy_kJ_per_mol": 0}, {"form": "C₄H₄O₄", "spin": "singlet", "the_ligands'_movable_protons_are_on": {"carboxyl O": 2}, "conformation": "closed by a hydrogen bond from an acidic OH to another of its oxygens", "free_energy_kJ_per_mol": 19}]}, "its_clusters_with_outer_waters": [{"hydrogen_bonds_given_to_the_outer_waters": 2, "hydrogen_bonds_taken_from_them": 3, "ωB97M-V_charge_on_them_e": 0.14, "ωB97M-V_chemical_potential_less_that_with_no_outer_waters_kJ_per_mol": -2.0}, {"hydrogen_bonds_given_to_the_outer_waters": 2, "hydrogen_bonds_taken_from_them": 3, "ωB97M-V_charge_on_them_e": 0.11, "ωB97M-V_chemical_potential_less_that_with_no_outer_waters_kJ_per_mol": -7.8}, {"hydrogen_bonds_given_to_the_outer_waters": 2, "hydrogen_bonds_taken_from_them": 4, "ωB97M-V_charge_on_them_e": 0.13, "ωB97M-V_chemical_potential_less_that_with_no_outer_waters_kJ_per_mol": -7.7}]}, {"species": "[TiO(C₄H₂O₄)(H₂O)₃]", "spin": "singlet", "coordination_number": 6, "shape": "distorted octahedral", "opposite_each_other": ["H₂O and O", "H₂O and carboxyl O of C₄H₂O₄", "H₂O and carboxyl O of C₄H₂O₄"], "bonds_to_the_centre": [{"donor": "carboxyl O of C₄H₂O₄", "B3LYP-D4_lengths_Å": [1.957, 1.96], "ωB97M-V_bond_orders": [0.55, 0.55]}, {"donor": "O", "B3LYP-D4_lengths_Å": [1.632], "ωB97M-V_bond_orders": [2.0]}, {"donor": "H₂O", "B3LYP-D4_lengths_Å": [2.137, 2.143, 2.524], "ωB97M-V_bond_orders": [0.33, 0.32, 0.12]}], "ωB97M-V_charges_e": {"Ti": 1.41, "C₄H₂O₄": -1.26, "O": -0.62, "H₂O, on average": 0.16}, "most_positive_proton": {"on": "O", "ωB97M-V_charge_e": 0.448, "B3LYP-D4_bond_length_Å": 0.972}, "ωB97M-V_levels_eV": {"highest filled": -10.149, "lowest empty": 0.268}, "ωB97M-V_dipole_D": 18.2, "ωB97M-V_SMD_solvation_energy_kJ_per_mol": -240.7, "CCSD_T1_diagnostic": 0.0223, "B3LYP-D4_zero_point_energy_kJ_per_mol": 358.0, "symmetry_number": 1, "searched": {"relaxations by the learned potential": 220, "constitutions ranked by DFT": 32, "forms that DFT began to relax": 9}, "other_forms": [{"form": "[TiO(C₄H₃O₄)(OH)(H₂O)₃]", "spin": "singlet", "shape": "octahedral", "donors": {"carboxyl O of C₄H₃O₄": 1, "H₂O": 3, "O": 1, "OH": 1}, "the_ligands'_movable_protons_are_on": {"carboxyl O": 1}, "free_energy_above_it_with_no_outer_waters_kJ_per_mol": {"ωB97M-V": 14.2, "PBE0-D3(BJ)": 8.1, "r²SCAN-D4": 3.1, "LC-ωPBE-D3(BJ)": 17.9}}, {"form": "[TiO(C₄H₂O₄)(H₂O)₂]", "spin": "singlet", "shape": "square pyramidal", "donors": {"carboxyl O of C₄H₂O₄": 2, "O": 1, "H₂O": 2}, "free_energy_above_it_with_no_outer_waters_kJ_per_mol": {"ωB97M-V": 8.3, "PBE0-D3(BJ)": 3.4, "r²SCAN-D4": 8.6, "LC-ωPBE-D3(BJ)": 4.2}}], "B3LYP-D4_harmonic_wavenumbers_cm⁻¹": "27 49 58 74 96 106 126 142 153 159 181 200 214 226 251 253 255 262 324 327 334 357 374 381 410 449 457 589 596 638 655 658 746 850 862 927 986 991 1026 1216 1318 1393 1402 1558 1581 1582 1623 1628 1710 3174 3188 3736 3741 3762 3815 3816 3837", "B3LYP-D4_atoms_Å": "Ti 0.000 0.000 0.000; O -1.836 0.684 -0.035; C -2.646 1.260 -0.869; O -3.761 1.669 -0.527; C -2.230 1.463 -2.295; C -1.502 0.676 -3.110; C -0.870 -0.658 -2.853; O -0.384 -0.926 -1.680; O -0.824 -1.469 -3.784; H -2.692 2.349 -2.741; H -1.426 0.980 -4.158; O 0.906 1.277 -0.458; O 0.044 0.400 2.104; O -1.067 -2.062 0.989; O 1.614 -1.361 0.334; H 2.484 -1.003 0.576; H -1.870 -1.846 1.490; H -0.137 -0.317 2.735; H -1.377 -2.620 0.258; H 1.455 -2.129 0.908; H 0.803 0.894 2.457", "forms_compared_with_outer_waters": {"about": "Each is from its own search, and as DFT left it. Their free energies are by ωB97M-V and the learned potential's vibrations, and are unsure by about 10 kJ/mol. ", "forms": [{"form": "[TiO(C₄H₂O₄)(H₂O)₃]", "spin": "singlet", "shape": "octahedral", "donors": {"carboxyl O of C₄H₂O₄": 2, "O": 1, "H₂O": 3}, "free_energy_kJ_per_mol": 0}, {"form": "[TiO(C₄H₃O₄)(OH)(H₂O)₃]", "spin": "singlet", "shape": "octahedral", "donors": {"carboxyl O of C₄H₃O₄": 1, "H₂O": 3, "O": 1, "OH": 1}, "the_ligands'_movable_protons_are_on": {"carboxyl O": 1}, "free_energy_kJ_per_mol": 7}]}, "its_clusters_with_outer_waters": [{"hydrogen_bonds_given_to_the_outer_waters": 6, "hydrogen_bonds_taken_from_them": 6, "ωB97M-V_charge_on_them_e": 0.16, "B3LYP-D4_bonds_to_the_centre_Å": {"carboxyl O of C₄H₂O₄": [1.955, 2.001], "O": [1.641], "H₂O": [2.064, 2.098, 2.598]}, "ωB97M-V_chemical_potential_less_that_with_no_outer_waters_kJ_per_mol": -17.7}], "the_first_cluster's_B3LYP-D4_atoms_Å": "Ti 0.000 0.000 0.000; O -1.889 0.465 -0.191; C -2.609 1.309 -0.850; O -3.412 2.064 -0.271; C -2.471 1.345 -2.330; C -1.819 0.449 -3.095; C -1.119 -0.823 -2.700; O -0.174 -0.802 -1.826; O -1.459 -1.859 -3.293; H -2.999 2.165 -2.821; H -1.863 0.582 -4.181; O 0.712 1.451 -0.281; O -0.160 0.180 2.085; O -1.218 -2.187 0.693; O 1.718 -1.109 0.282; H 2.392 -0.658 0.866; H -2.152 -1.949 0.906; H -0.095 -0.670 2.593; H -1.239 -2.846 -0.044; H 1.698 -2.065 0.581; H 0.499 0.829 2.504; O 2.060 3.474 1.026; H 2.995 3.201 0.882; H 1.549 2.843 0.469; O -1.203 -3.926 -1.427; H -0.339 -4.362 -1.489; H -1.213 -3.277 -2.167; O -0.014 -2.367 3.039; H -0.540 -2.696 3.783; H -0.569 -2.497 2.223; O -5.037 3.850 -1.645; H -5.290 4.508 -0.980; H -4.452 3.222 -1.162; O 0.258 2.850 5.265; H 0.255 2.244 6.021; H -0.690 2.922 4.986; O 1.755 -3.578 1.271; H 1.281 -3.349 2.100; H 2.657 -3.809 1.543; O 1.565 1.806 3.132; H 1.716 2.537 2.478; H 1.149 2.207 3.939; O 3.407 0.147 1.936; H 3.933 -0.445 2.496; H 2.819 0.649 2.550; O -2.318 3.129 4.385; H -2.558 2.442 3.714; H -2.986 3.046 5.082; O 4.589 2.321 0.658; H 4.298 1.505 1.126; H 5.307 2.679 1.201; O -3.703 -1.373 1.578; H -3.489 -0.501 1.978; H -4.025 -1.915 2.314; O -2.822 1.205 2.483; H -1.903 0.889 2.344; H -3.065 1.606 1.621"}], "run_times": ["a search by a learned potential (OrbMol-v2, with a cheap continuum), with single points by B3LYP-D4 in C-PCM water in PySCF, 3 runs (3 to 18 atoms): 18 to 194 s each on 8 vCPUs (AMD EPYC).", "relaxation of the likeliest forms by B3LYP-D4 in C-PCM water, in PySCF, 2 runs (15 atoms): 50 to 184 s each on 8 vCPUs (AMD EPYC, Intel Xeon).", "a search by a learned potential (OrbMol-v2, with a cheap continuum), with single points and forces by B3LYP-D4 in C-PCM water in PySCF, 2 runs (12 to 18 atoms): 124 to 146 s each on 8 vCPUs (Intel Xeon).", "relaxation of the likeliest forms by B3LYP-D4 in C-PCM water, in PySCF, 3 runs (3 to 12 atoms): 17 to 145 s each on 4 vCPUs (AMD EPYC, Intel Xeon).", "vibrations by B3LYP-D4 in C-PCM water, in PySCF, 5 runs (3 to 12 atoms): 5 to 366 s each on 4 vCPUs (AMD EPYC, Intel Xeon).", "def2-TZVPD single points in PySCF, in four functionals in SMD water, and in ωB97M-V also in C-PCM and a vacuum, 14 runs (3 to 21 atoms): 11 to 1,264 s each on 4 vCPUs (AMD EPYC, Intel Xeon).", "vibrations by B3LYP-D4 in C-PCM water, in PySCF, 4 runs (15 to 24 atoms): 216 to 968 s each on 16 vCPUs (AMD EPYC, Intel Xeon).", "a search for forms with more bound waters by a learned potential (OrbMol-v2, with a cheap continuum), with single points by B3LYP-D4 in C-PCM water in PySCF, 2 runs (18 to 27 atoms): 66 to 131 s each on 8 vCPUs (AMD EPYC, Intel Xeon).", "a search of outer waters by a learned potential (OrbMol-v2, with a cheap continuum), 16 runs (45 to 60 atoms): 400 to 1,607 s each on 32 vCPUs (AMD EPYC, Intel Xeon).", "relaxation with outer waters by B3LYP-D4 in C-PCM water, in PySCF, 24 runs (45 to 57 atoms): 367 to 1,433 s each on 16 vCPUs (AMD EPYC, Intel Xeon).", "a search of outer waters by a learned potential (OrbMol-v2, with a cheap continuum), with a closed-shell stand-in for the centre, 10 runs (45 to 60 atoms): 612 to 1,769 s each on 32 vCPUs (AMD EPYC, Intel Xeon).", "def2-TZVPD single points in PySCF, in three functionals in SMD water, 14 runs (45 to 51 atoms): 709 to 1,201 s each on 16 vCPUs (AMD EPYC, Intel Xeon).", "vibrations with outer waters by B3LYP-D4 in C-PCM water, in PySCF, 13 runs (48 to 57 atoms): 1,029 to 2,248 s each on 32 vCPUs (AMD EPYC, Intel Xeon).", "a search by a learned potential (OrbMol-v2, with a cheap continuum), with single points and forces by B3LYP-D4 in C-PCM water in PySCF (27 atoms): 674 s on 16 vCPUs (AMD EPYC).", "relaxation of the likeliest forms by B3LYP-D4 in C-PCM water, in PySCF (27 atoms): 1,136 s on 16 vCPUs (Intel Xeon).", "def2-TZVPD single points in PySCF, in four functionals in SMD water, and in ωB97M-V also in C-PCM and a vacuum (24 atoms): 604 s on 8 vCPUs (AMD EPYC).", "def2-TZVPD single points in PySCF, in three functionals in SMD water, 2 runs (57 to 60 atoms): 1,003 to 1,334 s each on 32 vCPUs (AMD EPYC).", "relaxation with outer waters by B3LYP-D4 in C-PCM water, in PySCF, 2 runs (60 atoms): 695 to 776 s each on 32 vCPUs (Intel Xeon)."]}